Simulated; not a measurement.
{"formula": "PtAu2F8", "space_group": "P-1", "property": "electric field gradients and quadrupole couplings", "method": {"name": "r²SCAN+rVV10", "program": "dft", "known_error": "These runs use's own PAW data, which differ from the ground state's."}, "notes": ["The gradients are for atoms at rest. Vzz is the tensor's principal value of largest size. A coupling is the size of eQVzz/h, for the isotope's tabulated quadrupole moment Q (Stone, IAEA, INDC(NDS)-0833, 2021). A site's number counts its element's sites in the structure's order.", "Spin–orbit coupling is left out, which can move the gradients at and beside Pt and Au. In our tests it moved some heavy elements' by next to nothing, and Bi's in Bi₂Se₃ by over half."], "caution": "Some of these results are doubtful; see the notes after them.", "structure": {"cell": {"a": 5.386, "b": 5.648, "c": 6.161, "alpha": 82.35, "beta": 76.6, "gamma": 56.22}, "sites": [["Pt", "1a", 0, 0, 0], ["Au", "2i", 0.2531, 0.5163, 0.5904], ["F", "2i", 0.1634, 0.93, 0.2663], ["F", "2i", 0.2153, 0.4015, 0.32], ["F", "2i", 0.2862, 0.614, 0.8807], ["F", "2i", 0.2661, 0.1193, 0.8391]], "relaxed_in": "r²SCAN+rVV10", "starting_structure": "a calculated one from the Alexandria database"}, "values": {"sites": {"Pt": {"Vzz_1e21_V_per_m2": null}, "Au": {"Vzz_1e21_V_per_m2": -36.5, "asymmetry": 0.15, "Vzz_axis": "at 87° to its shortest bond (to F)", "isotope": "197Au", "quadrupole_coupling_size_MHz": 483, "highest_NQR_line_MHz": 243}, "F1": {"Vzz_1e21_V_per_m2": 22.0, "asymmetry": 0.16}, "F2": {"Vzz_1e21_V_per_m2": 19.5, "asymmetry": 0.7}, "F3": {"Vzz_1e21_V_per_m2": 19.5, "asymmetry": 0.9}, "F4": {"Vzz_1e21_V_per_m2": 23.2, "asymmetry": 0.08}}}, "ground_state": {"method": "r²SCAN+rVV10", "program": "dft", "energy_above_hull_meV_per_atom": 46, "magnetic_order": "none"}, "notes_on_the_results": {"notes": ["In 10²¹ V/m², Vzz comes out as +29.0 (asymmetry 0.44) at Pt. That isn't given as a value, since it's what is left of large parts that cancel, on which our codes have disagreed.", "By Löwdin's projections in the DFT code, Au's d orbitals hold 9.16 electrons, and dxy + dx²−y² − (dxz + dyz)/2 − dz² is −0.66, with z along the axis of Vzz. These counts move charge from anions to cations, so they compare only between sites with like neighbours, and to about 0.03 electron. A positive imbalance makes Vzz more positive, but uneven p orbitals, which aren't counted, often outweigh it.", "The gradient at Au is less sure than the known error says. Those of linear gold(I) were 11 to 38% too small, and those of square-planar gold(III) up to 1.9 mm/s off, most of all where the measured one is near zero.", "Where the asymmetry is near 1, Vzz's sign and axis say little.", "The remaining notes are on the crystal's structure and ground state.", "In r²SCAN+rVV10, a gap as narrow as this crystal's is often half the real one, or less."]}, "run_times": {"this_property": ["r²SCAN+rVV10 single point with electric field gradients (11 atoms, 252 k-points): 49 s on 4 vCPUs (Intel Xeon).", "r²SCAN+rVV10 single point (11 atoms, 252 k-points): 14 s on 16 vCPUs (AMD EPYC).", "Together these used 7.0 vCPU-minutes."]}}